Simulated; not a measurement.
{"formula": "CaCo2In5", "space_group": "Immm", "property": "magnetic ordering temperature, exchange couplings and magnons", "method": {"name": "r²SCAN linear response, with a classical Monte Carlo", "program": "The DFT code and UppASD 6.0.2"}, "notes": ["The spins are turned slightly, with all the electrons free to relax, and the energy is mapped on E = −Σ J e·e over pairs of unit vectors, so a positive J favours parallel spins.", "The response is on a k-mesh of 288 points, with 172 empty bands and a smearing of 0.1 eV.", "The model leaves out anisotropy, which can hold a collinear order against a small gain.", "The Curie–Weiss temperature is much rougher than an ordering temperature, and can have the wrong sign where couplings compete.", "A coupling's neighbours are the number of such pairs that an atom of its first site has, on average.", "The remaining notes are on the crystal's structure and ground state.", "r²SCAN puts the magnetic metals Cr, Fe and Co too low in energy beside many of their compounds, so one that has been made can seem unstable, most of all where that element is among its competing phases.", "r²SCAN can give a metal moments that are too large, or that the real one lacks, and can choose the wrong order."], "caution": "Some of these results are doubtful; see the notes after them.", "values": {"neel_temperature_K": null, "mean_field_temperature_K": null, "curie_weiss_temperature_K": -90, "model_keeps_the_order": false, "magnon_bandwidth_meV": null, "mean_spins_with_what_they_induce_μB": {"Co": 0.9}, "chief_couplings": [{"pair": "Co–Co", "distance_Å": 4.24, "neighbours": 2, "spins": "parallel", "J_meV": -0.05}, {"pair": "Co–Co", "distance_Å": 4.35, "neighbours": 4, "spins": "half opposed", "J_meV": -6.7}, {"pair": "Co–Co", "distance_Å": 5.02, "neighbours": 1, "spins": "opposed", "J_meV": 10.8}, {"pair": "Co–Co", "distance_Å": 5.92, "neighbours": 1, "spins": "parallel", "J_meV": 1.3}, {"pair": "Co–Co", "distance_Å": 6.57, "neighbours": 2, "spins": "opposed", "J_meV": -4.9}, {"pair": "Co–Co", "distance_Å": 7.53, "neighbours": 2, "spins": "opposed", "J_meV": -1.2}, {"pair": "Co–Co", "distance_Å": 8.65, "neighbours": 4, "spins": "opposed", "J_meV": 0.9}, {"pair": "Co–Co", "distance_Å": 9.58, "neighbours": 1, "spins": "opposed", "J_meV": -1.0}, {"pair": "Co–Co", "distance_Å": 9.58, "neighbours": 1, "spins": "opposed", "J_meV": -0.1}]}, "structure": {"cell": {"a": 4.24, "b": 7.534, "c": 10.939}, "sites": [["Ca", "2a", 0, 0, 0], ["Co", "4j", 0.5, 0, 0.2707], ["In", "2d", 0.5, 0, 0.5], ["In", "8l", 0, 0.2042, 0.3463]], "relaxed_in": "r²SCAN", "starting_structure": "a guess, made by putting other elements into a known structure and scaling its cell"}, "ground_state": {"method": "r²SCAN", "program": "dft", "energy_above_hull_meV_per_atom": 178, "magnetic_order": "antiferromagnetic"}, "notes_on_the_results": {"notes": ["In this calculation it is a metal.", "All of one atom's couplings add up to: Co +2.42 meV. In such a sum each counts as positive where it favours this order. The model fades them out between 7 and 14 Å, and each sum is of the faded ones, though the chief couplings are given whole. Pairs that the crystal's symmetry relates have different couplings in this order, which no Heisenberg model on a rigid lattice would give. One cause may be that the order strains the cell, so that the pairs' lengths differ from those listed by up to 0.02 Å. The couplings are therefore averaged, and then add up to: Co −0.52 meV. In the model, parallel spins lie 11 meV per spin above this order, with the structure held.", "Cooled in UppASD, the model ends in another collinear order, 15 meV per spin below this order. In that state the Co–Co pairs at 4.35 Å that are parallel in this order have a mean cosine of −1.00, and the Co–Co pairs at 5.02 Å that are opposed in this order have a mean cosine of +1.00. That is for the averaged couplings. With those that were calculated, a small turn lowers this order's energy markedly, so a canted state or another order may lie lower.", "In a classical Monte Carlo (UppASD) the cooled state orders at 56 K, against 116 K in mean field. Since that state isn't the collinear order that was calculated, neither of its temperatures is given as a value. Couplings from small turns may not hold so far from the calculated order, so they suggest only that turning some spins would lower it. Moments this small change their size as they turn, which the model leaves out, so the temperatures may be wrong by a factor of two or more."]}, "run_times": {"this_property": ["r²SCAN single point (16 atoms, 40 k-points, spin-polarised, light settings): 37 s on 4 vCPUs (Intel Xeon).", "r²SCAN single point with exchange couplings (16 atoms, 288 k-points, spin-polarised): 51 min on 16 vCPUs (AMD EPYC).", "UppASD, classical Heisenberg Monte Carlo temperature scan with the model's ground state (4 spins and 276 couplings per cell, supercells of some thousands of spins): 72 s on 16 vCPUs (AMD EPYC).", "Together these used 14 vCPU-hours."]}}